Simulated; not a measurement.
{"formula": "Zr6CuZn", "space_group": "Pm-3", "property": "electric field gradients and quadrupole couplings", "method": {"name": "r²SCAN", "program": "dft", "known_error": "In our tests on 74 crystals, none a known magnet or with a U, 83 quadrupole couplings lay typically 10% from the measured ones, but small ones can be far off, and in four salts with nearly degenerate d orbitals Fe's Mössbauer splittings were mostly 1.6 to 3 times too large."}, "notes": ["The gradients are for atoms at rest. Vzz is the tensor's principal value of largest size. A coupling is the size of eQVzz/h, for the isotope's tabulated quadrupole moment Q (Stone, IAEA, INDC(NDS)-0833, 2021).", "The gradients are those of the magnetic state, whose order, uneven filling of the orbitals or slight distortion can give a site a gradient or an asymmetry that the structure's symmetry forbids. Where it makes a site's atoms differ, the largest is given. An NQR line leaves out the hyperfine field of that order, which would split it."], "caution": "The crystal's structure or ground state is in some doubt; see the notes after the results.", "structure": {"cell": {"a": 5.459}, "sites": [["Zr", "6f", 0.2481, 0, 0.5], ["Cu", "1a", 0, 0, 0], ["Zn", "1b", 0.5, 0.5, 0.5]], "relaxed_in": "r²SCAN", "starting_structure": "a calculated one from the Alexandria database"}, "values": {"sites": {"Zr": {"Vzz_1e21_V_per_m2": 13.9, "asymmetry": 0.1, "Vzz_axis": "along ⟨100⟩ (towards a neighbouring Zr)", "isotope": "91Zr", "quadrupole_coupling_size_MHz": 59.1, "highest_NQR_line_MHz": 17.7}, "Cu": {"Vzz_1e21_V_per_m2": 0.0}, "Zn": {"Vzz_1e21_V_per_m2": 0.0}}}, "ground_state": {"method": "r²SCAN", "program": "dft", "energy_above_hull_meV_per_atom": 77, "magnetic_order": "ferromagnetic", "kind_of_order_is_decided_in_this_method": false}, "notes_on_the_results": {"notes": ["Among the atoms of Zr, Vzz lies along 3 different directions.", "The remaining notes are on the crystal's structure and ground state.", "DFT often gives a metal weak moments that the real one lacks, so this one's may not be real."]}, "run_times": {"this_property": ["r²SCAN single point with electric field gradients, 2 runs (8 atoms, spin-polarised): 36 s (1,372 k-points) and 52 s (2,662 k-points) on 16 vCPUs (AMD EPYC)."]}}